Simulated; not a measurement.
{"formula": "CuGaZrSe3", "space_group": "Cmcm", "property": "band gap under pressure", "method": {"name": "r²SCAN, from cells of slightly less and more volume with the shape and atoms relaxed, at 0 K", "program": "dft", "known_error": "In our tests of r²SCAN on nine mostly stiff crystals without moments, the gap's dE/d ln V was on average 1.0 eV from the measured one and its dE/dP 7 meV per GPa, though a soft crystal's error per GPa can be many times that."}, "notes": ["The remaining notes are on the crystal's structure and ground state.", "r²SCAN puts Cu's and Ag's filled d levels too high, so such a compound's gap is typically 0.6 to 1.1 eV too narrow, and can close."], "caution": "Some of these results are doubtful; see the notes after them.", "structure": {"cell": {"a": 3.827, "b": 13.729, "c": 10.093}, "sites": [["Cu", "4c", 0, 0.4672, 0.25], ["Ga", "4c", 0, 0.7546, 0.25], ["Zr", "4a", 0, 0, 0], ["Se", "4c", 0, 0.0774, 0.25], ["Se", "8f", 0, 0.3658, 0.0568]], "relaxed_in": "r²SCAN", "starting_structure": "a calculated one from the Alexandria database"}, "values": {"gap_slope_with_pressure_meV_per_GPa": null, "gap_slope_with_log_volume_eV": null, "least_direct_gap_slope_with_log_volume_eV": null, "hydrostatic_bulk_modulus_GPa": 38.5}, "ground_state": {"method": "r²SCAN", "program": "dft", "energy_above_hull_meV_per_atom": 135, "band_gap_eV": 0.59, "magnetic_order": "none"}, "notes_on_the_results": {"notes": ["With 2% less and more volume (steps of 0.02 in ln V), and the shape and atoms relaxed, the pressure changes by +0.82 and −0.72 GPa, which is a bulk modulus of 38.5 GPa. Each 1% of volume changes a by 0.21%, b by 0.58% and c by 0.21%.", "The r²SCAN gap changes by −104 meV when squeezed and by +6 meV when stretched. Those make no single slope. The squeezed side alone gives a dE/d ln V of 5.21 eV and the stretched side 0.30, and neither counts as a result.", "The least direct gap changes by −92 meV when squeezed and by +36 meV when stretched. Those make no single slope. The squeezed side alone gives a dE/d ln V of 4.59 eV and the stretched side 1.80, and neither counts as a result.", "Its elastic constants didn't settle whether the structure is mechanically stable, and these results are for it with its symmetry kept."]}, "run_times": {"this_property": ["r²SCAN relaxation in a fixed cell, 6 runs (12 atoms, 160 k-points): from 14 s (1 step) to 58 s (6 steps) on 16 vCPUs (Intel Xeon), summing to 2.8 min.", "r²SCAN single point with band energies, 3 runs (12 atoms, 96 k-points, bands at 28 k-points): 15 to 16 s each on 4 vCPUs (AMD EPYC), summing to 47 s.", "Together these used 47 vCPU-minutes."]}}